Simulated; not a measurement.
{"material": "amorphous B₃₉H₃₃C₂₈ at 1.824 g/cm³", "family": "covalent amorphous films", "design": {"base": "B", "second": "C", "second_percent": 28, "third": "H", "third_percent": 33, "fourth": null, "fourth_percent": 0, "packing": 80}, "nominal_atomic_percent": {"B": 39.0, "C": 28.0, "H": 33.0}, "method": "One cell of this glass, which learned potentials quenched from the melt and DFT then relaxed. One cell's values scatter about the glass's. Springs hindered gas molecules from forming while it was hot, and where there is Si they also hinder any O from bonding to C or H. The density is an input. So fast a quench leaves far more dangling bonds than a real film has, and the composition may really crystallise or unmix. VASP then calculated the cells in r²SCAN+rVV10 at one k-point, without spin. A cell counts as relaxed if no force is over 0.15 eV/Å. A learned potential proposes how the ions follow a strain or a field, and directions in which it slides are pinned. That can leave one cell's modulus a fifth too high. The moduli are Voigt's averages, an upper bound. Neighbours are counted within 0.4 Å of the sum of their covalent radii but not across four-membered rings, and their means are over the atoms other than hydrogen. The mean bond length averages each kind of bond's median, and leaves out bonds to hydrogen. The formation energy is from the elements' crystals and molecules, whose runs had their own cutoff and k-meshes, with no correction. The electrons' responses are plain r²SCAN's. The spectrum is of independent electrons on a finer mesh, with the empty bands raised by HSE06's shift. The index is at 633 nm, from ε∞ in a finite field, with that spectrum's dispersion. A defect's absorption can pull a cell's index below √ε∞.", "check_against_measurements": {"summary": "Against measurements on deposited films, at their measured densities, this method's mean error, and its root-mean-square error in a change, were: Young's modulus 15% high and 31% (9 cases, and 4 with no value); index 31% high and 76% (10 cases, and 7 with no value); dielectric constant κ 4% low and 23% (13 cases, and 1 with no value). Over amorphous materials of all sorts, they were 1% high and 2% for 50 bond lengths, and 1% high and 13% for 53 coordination numbers. The index did no better than predicting no change. No formation energy or thermal conductivity was compared.", "properties": {"Young's modulus": {"bar": "missed, with an error in a change of 31%, against a bar of 22% and 143% for predicting no change", "least_change_taken_as_resolved": "37%"}, "dielectric constant κ": {"bar": "missed, with an error in a change of 23%, against a bar of 15% and 40% for predicting no change", "least_change_taken_as_resolved": "27%"}, "mean bond length": {"bar": "missed, with an error in a change of 2.7% among films, against a bar of 2% and 22% for predicting no change", "least_change_taken_as_resolved": "4%"}, "mean coordination number": {"bar": "missed, with an error in a change of 13% (15% among films), against a bar of 10% and 69% for predicting no change", "least_change_taken_as_resolved": "17%"}}, "failed": {"refractive index": "an error in a change of 76%, against a bar of 3.5% and 18% for predicting no change"}}, "atoms_in_the_cell": {"B": 51, "C": 37, "H": 43}, "density_g_per_cm3": 1.824, "youngs_modulus_gpa": 143.837, "mean_coordination": 4.443, "mean_bond_length_angstrom": 1.673, "formation_energy_ev_per_atom": 0.13, "pressure_gpa": 1.505, "bulk_modulus_gpa": 96.245, "shear_modulus_gpa": 57.493, "failures": [], "structure_from_the_learned_potential": {"cubic_cell_side_angstrom": 9.816, "positions_angstrom": {"B": [[9.211, 6.385, 4.436], [8.368, 2.031, 5.385], [0.083, 6.572, 9.133], [9.638, 0.423, 3.803], [7.648, 6.514, 5.401], [4.941, 5.197, 4.383], [9.776, 8.08, 6.648], [5.858, 8.446, 2.669], [0.085, 8.281, 9.635], [3.574, 2.42, 4.181], [3.798, 6.285, 5.298], [1.401, 5.939, 7.99], [3.142, 8.266, 7.177], [5.934, 6.603, 3.07], [7.574, 9.453, 4.795], [5.977, 9.172, 4.188], [2.98, 6.86, 8.301], [1.51, 9.136, 7.322], [8.677, 8.047, 5.274], [9.746, 9.212, 8.16], [5.921, 1.4, 5.559], [8.862, 4.829, 5.655], [4.113, 2.941, 5.662], [5.171, 7.687, 4.335], [6.843, 0.261, 7.091], [2.727, 8.442, 8.77], [2.713, 3.894, 3.635], [1.751, 1.876, 2.229], [4.256, 7.448, 2.747], [2.719, 6.659, 6.61], [2.501, 0.558, 9.737], [1.776, 8.022, 6.008], [0.203, 1.759, 4.77], [4.66, 4.765, 1.512], [3.38, 5.738, 3.78], [6.226, 8.644, 9.573], [1.38, 9.239, 9.113], [6.503, 8.16, 5.545], [8.797, 7.754, 8.464], [7.742, 7.785, 0.963], [1.734, 4.878, 4.535], [2.368, 3.116, 5.214], [9.452, 6.499, 7.463], [4.21, 0.962, 7.432], [3.389, 7.518, 4.202], [0.973, 6.507, 6.319], [8.461, 7.798, 2.818], [1.66, 7.319, 9.537], [5.868, 3.069, 7.604], [4.997, 2.762, 2.791], [3.789, 0.258, 2.226]], "C": [[8.257, 5.747, 6.741], [9.387, 4.016, 2.599], [8.749, 8.974, 3.9], [3.448, 1.413, 8.778], [5.859, 8.799, 6.867], [4.309, 1.195, 3.411], [7.424, 0.878, 5.776], [5.295, 0.7, 4.312], [9.446, 2.62, 9.382], [5.044, 2.14, 6.626], [8.494, 2.869, 8.23], [1.1, 2.529, 5.851], [6.551, 2.913, 2.547], [4.53, 5.829, 2.613], [4.599, 3.665, 4.231], [6.862, 0.998, 8.487], [7.671, 2.145, 2.565], [4.823, 8.251, 0.405], [2.533, 3.31, 2.13], [7.359, 7.597, 9.238], [7.034, 2.476, 8.512], [7.013, 7.475, 2.266], [4.577, 8.737, 1.815], [5.332, 4.496, 7.88], [9.344, 6.485, 2.857], [2.186, 8.455, 4.549], [7.971, 3.552, 5.322], [8.733, 5.226, 2.481], [2.413, 0.618, 1.524], [6.171, 6.319, 4.654], [9.026, 2.657, 2.63], [4.338, 9.293, 6.794], [6.499, 0.331, 9.593], [3.992, 3.368, 1.621], [9.079, 8.7, 1.077], [0.303, 1.712, 3.025], [0.482, 5.484, 5.15]], "H": [[4.376, 4.334, 8.395], [7.085, 3.691, 5.96], [0.592, 6.539, 2.613], [4.647, 7.184, 0.337], [1.811, 9.554, 1.776], [5.477, 4.95, 0.667], [2.985, 2.393, 8.593], [0.546, 3.323, 6.346], [0.537, 0.489, 4.936], [1.344, 1.833, 6.648], [6.921, 6.61, 9.105], [8.566, 3.916, 7.962], [9.77, 8.73, 1.91], [7.691, 5.288, 2.215], [2.045, 6.976, 0.802], [8.745, 9.741, 0.992], [3.867, 6.254, 8.766], [7.475, 5.365, 7.378], [4.004, 8.705, 9.526], [7.553, 3.686, 4.324], [9.376, 3.434, 0.281], [4.133, 9.53, 5.742], [1.932, 3.996, 1.52], [1.568, 4.781, 8.221], [9.492, 5.771, 0.093], [7.576, 1.07, 2.661], [9.247, 1.683, 0.081], [2.447, 9.509, 4.472], [5.934, 5.093, 8.552], [6.302, 0.894, 0.689], [0.661, 2.591, 9.025], [8.834, 2.293, 7.368], [1.721, 0.401, 6.91], [9.205, 0.429, 8.054], [4.326, 1.681, 9.38], [3.211, 3.756, 6.12], [5.085, 5.084, 6.998], [6.811, 2.844, 9.526], [5.911, 8.085, 7.683], [4.134, 2.806, 0.708], [1.391, 8.273, 3.827], [6.757, 3.972, 2.439], [0.605, 4.157, 2.852]]}}, "structure_relaxed_by_dft": {"cubic_cell_side_angstrom": 9.816, "positions_angstrom": {"B": [[9.395, 6.413, 4.365], [8.417, 2.006, 5.362], [0.026, 6.581, 9.13], [9.628, 0.375, 3.782], [7.588, 6.601, 5.446], [5.008, 5.18, 4.641], [9.749, 8.109, 6.622], [5.9, 8.415, 2.659], [0.045, 8.263, 9.653], [3.691, 2.401, 4.209], [3.323, 6.05, 5.256], [1.301, 5.935, 7.979], [3.113, 8.231, 7.141], [5.946, 6.55, 3.04], [7.578, 9.472, 4.721], [6.008, 9.17, 4.169], [2.958, 6.814, 8.285], [1.519, 9.169, 7.347], [8.676, 8.027, 5.251], [9.736, 9.25, 8.18], [5.953, 1.365, 5.599], [8.955, 4.773, 5.733], [4.119, 2.857, 5.735], [5.258, 7.691, 4.217], [6.849, 0.278, 7.067], [2.611, 8.382, 8.696], [2.715, 3.737, 3.717], [1.758, 1.88, 2.226], [4.343, 7.497, 2.745], [2.571, 6.618, 6.651], [2.449, 0.59, 9.782], [1.733, 8.053, 6.01], [0.199, 1.716, 4.763], [4.56, 4.87, 1.497], [3.485, 5.383, 3.824], [6.157, 8.671, 9.547], [1.361, 9.25, 9.142], [6.461, 8.167, 5.521], [8.748, 7.794, 8.473], [7.686, 7.746, 0.948], [1.968, 4.971, 4.706], [2.444, 2.926, 5.274], [9.364, 6.529, 7.462], [4.201, 0.935, 7.496], [3.449, 7.499, 4.398], [0.85, 6.582, 6.326], [8.483, 7.813, 2.693], [1.614, 7.282, 9.554], [5.896, 3.06, 7.637], [5.049, 2.832, 2.827], [3.853, 0.296, 2.235]], "C": [[8.202, 5.765, 6.684], [9.477, 4.023, 2.595], [8.77, 8.921, 3.858], [3.405, 1.426, 8.797], [5.84, 8.825, 6.847], [4.416, 1.24, 3.362], [7.484, 0.863, 5.756], [5.342, 0.717, 4.306], [9.492, 2.65, 9.408], [5.084, 2.101, 6.679], [8.546, 2.885, 8.248], [1.115, 2.43, 5.85], [6.601, 3.008, 2.608], [4.314, 5.954, 2.562], [4.596, 3.707, 4.253], [6.89, 1.004, 8.464], [7.692, 2.201, 2.515], [4.74, 8.302, 0.379], [2.53, 3.288, 2.164], [7.307, 7.633, 9.245], [7.079, 2.488, 8.513], [7.018, 7.388, 2.236], [4.591, 8.775, 1.818], [5.295, 4.47, 7.888], [9.404, 6.505, 2.797], [2.202, 8.425, 4.52], [8.051, 3.532, 5.371], [8.857, 5.204, 2.32], [2.432, 0.61, 1.562], [6.184, 6.286, 4.644], [9.075, 2.648, 2.612], [4.32, 9.292, 6.812], [6.464, 0.35, 9.556], [4.013, 3.417, 1.661], [9.044, 8.705, 1.108], [0.304, 1.689, 2.99], [0.51, 5.476, 5.162]], "H": [[4.319, 4.292, 8.366], [7.149, 3.671, 5.988], [0.65, 6.587, 2.519], [4.51, 7.244, 0.296], [1.851, 9.527, 1.827], [5.396, 5.097, 0.669], [2.847, 2.337, 8.503], [0.593, 3.306, 6.24], [0.501, 0.437, 4.907], [1.224, 1.775, 6.712], [6.865, 6.638, 9.102], [8.618, 3.933, 7.971], [9.779, 8.896, 1.886], [7.892, 5.238, 1.824], [2.029, 6.949, 0.813], [8.61, 9.701, 0.933], [3.831, 6.213, 8.791], [7.427, 5.291, 7.275], [3.985, 8.846, 9.531], [7.699, 3.777, 4.366], [9.428, 3.476, 0.295], [4.117, 9.584, 5.766], [1.931, 4.048, 1.642], [1.461, 4.755, 8.135], [9.392, 5.774, 0.073], [7.549, 1.122, 2.499], [9.286, 1.712, 0.114], [2.464, 9.479, 4.354], [5.857, 5.121, 8.554], [6.301, 0.932, 0.653], [0.709, 2.61, 9.05], [8.892, 2.3, 7.397], [1.867, 0.416, 6.967], [9.192, 0.472, 8.099], [4.236, 1.85, 9.376], [3.169, 3.609, 6.215], [5.054, 5.04, 6.981], [6.842, 2.845, 9.536], [5.921, 8.139, 7.697], [4.196, 2.842, 0.758], [1.445, 8.181, 3.767], [6.831, 4.072, 2.672], [0.627, 4.148, 3.051]]}}, "run_times": ["melt and quenches on learned NEPs in LAMMPS, and an anneal on PET-MAD-S 1.6, 6 runs (130 to 131 atoms): 8,494 to 15,419 s each on 4 vCPUs (AMD EPYC).", "r²SCAN+rVV10 relaxation in VASP, 6 runs (130 to 131 atoms): 406 to 1,091 s each on 16 vCPUs (AMD EPYC, Intel Xeon).", "r²SCAN response to a field in VASP, 4 runs (130 to 131 atoms): 639 to 1,154 s each on 16 vCPUs (AMD EPYC, Intel Xeon).", "r²SCAN+rVV10 force constants in VASP, 3 runs (130 to 131 atoms): 525 to 842 s each on 16 vCPUs (AMD EPYC, Intel Xeon).", "r²SCAN+rVV10 elastic constants in VASP, 6 runs (130 to 131 atoms): 574 to 1,433 s each on 16 vCPUs (AMD EPYC, Intel Xeon).", "HSE06 levels in VASP, 4 runs (130 to 131 atoms): 77 to 121 s each on 16 vCPUs (AMD EPYC, Intel Xeon).", "r²SCAN optical spectrum in VASP, 4 runs (130 to 131 atoms): 196 to 479 s each on 16 vCPUs (AMD EPYC).", "r²SCAN+rVV10 force constants in VASP, with no result: 293 s on 16 vCPUs (Intel Xeon)."]}